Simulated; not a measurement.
{"formula": "Li2Ba2SbAs", "space_group": "P-6m2", "property": "point defect", "of": {"defect": "C on As's site"}, "method": {"name": "HSE06 supercell at one k-point, with the atoms held where r²SCAN+rVV10 left them after a search in PBEsol, and corrected for its size", "program": "VASP 6.6.1, with our DFT code for the band gap and the permittivities, and pydefect 0.10.1 for the correction"}, "notes": ["Charges from +3 to −1 were calculated, in a supercell of 48 atoms whose images lie 9.5 Å apart. There, at one mean-value k-point, away from Γ, VASP relaxed 19 defect structures with PBEsol, and then, with r²SCAN+rVV10, the best at each charge that the defect held. A relaxation stops, often at its first step in the second functional, once it is predicted to gain under 4 meV more in the first or 8 meV in the second, and that gain is counted. One that runs out of steps may have up to 50 meV left. The size correction (after Kumagai and Oba) uses a static permittivity of 17 to 29 by axis.", "The remaining notes are on the crystal's structure and ground state.", "Without spin–orbit coupling, a narrow gap in r²SCAN+rVV10 of a compound of Sb, Te, Hg or Tl can be too wide as well as too narrow.", "With spin–orbit coupling a gap in r²SCAN+rVV10 is usually too narrow, so it needn't be nearer the real one than the gap without."], "caution": "Some of these results are doubtful; see the notes after them.", "values": {"host_band_gap_eV": 1.34, "stable_charges": [2, 0, -1], "further_charges_may_be_stable": true, "transition_levels": [{"charges": "+2/0", "above_valence_band_eV": 0.36, "below_conduction_band_eV": 0.99}, {"charges": "0/-1", "above_valence_band_eV": 0.89, "below_conduction_band_eV": 0.45}]}, "structure": {"cell": {"a": 4.76, "c": 8.955}, "sites": [["Li", "1a", 0, 0, 0], ["Li", "1d", "1/3", "2/3", 0.5], ["Ba", "2i", "2/3", "1/3", 0.2402], ["Sb", "1b", 0, 0, 0.5], ["As", "1c", "1/3", "2/3", 0]], "relaxed_in": "r²SCAN+rVV10", "starting_structure": "a calculated one from the Open Quantum Materials Database"}, "ground_state": {"method": "r²SCAN+rVV10", "program": "our DFT code", "energy_above_hull_meV_per_atom": 14, "magnetic_order": "none"}, "notes_on_the_results": {"notes": ["VASP then ran HSE06 on six of the defect's structures and on the perfect cell, with the atoms held. Those are the states that were stable in r²SCAN or might become so, and the hybrid hasn't tested any other charge. The valence-band top is the perfect cell's highest level, moved by r²SCAN's step from its k-point to the true top, and the gap of 1.3 eV is HSE06's by our DFT code. These values leave out spin–orbit coupling, which narrows the ground state's gap by 0.16 eV.", "As the Fermi level rises through the gap, the defect's charge goes from +2 to 0, then −1. (+2/0) lies 0.36 eV above the valence-band top and 0.99 eV below the conduction-band bottom. It takes more than one electron at once, but there the charge +1 lies 0.08 eV higher, so near that a negative U isn't shown. (0/−1) lies 0.89 eV above the valence-band top and 0.45 eV below the conduction-band bottom.", "Counting from the valence-band top, the study from r²SCAN+rVV10's energies, in the same gap, has (+2/0) at 0.18 eV; (0/−1) at 0.83 eV.", "At a charge of −1, it has 3 Li at 2.34 to 2.39 Å and 4 Ba at 2.99 to 3.57 Å, where As had 3 Li at 2.75 Å and 6 Ba at 3.49 Å (of which 2 Ba are now 3.77 to 3.82 Å away), and lies 0.4 Å off the site. At a charge of 0, with one unpaired electron and 82% of the atoms' spin on one C, it has 3 Li at 2.49 to 2.63 Å and 6 Ba at 3.20 to 3.50 Å, where As had 3 Li at 2.75 Å and 6 Ba at 3.49 Å. At a charge of +2, with one unpaired electron and 65% of the atoms' spin on one C, it has 1 As at 1.84 Å, 1 Li at 1.91 Å and 2 Ba at 3.20 to 3.26 Å, where As had 3 Li at 2.75 Å and 6 Ba at 3.49 Å (of which 2 Li are now 3.55 to 4.53 Å away and 4 Ba are now 4.77 to 4.91 Å away), and lies 3.7 Å off the site.", "At a charge of +2 it has moved so far that it is really an interstitial beside a vacancy. Only the nearest neighbours are listed, so longer bonds may be left out."], "on_the_method": {"known_error": "Only two deep acceptors' levels were checked, which were 0.06 and 0.13 eV deeper than measured."}}, "run_times": {"this_property": ["Our DFT code, r²SCAN single point, 2 runs (6 atoms): 8 s (75 k-points) and 16 s (320 k-points) on 4 vCPUs (Intel Xeon).", "Our DFT code, r²SCAN single point with band energies, 3 runs (6 atoms): from 9 s (75 k-points, bands at 18 k-points) to 17 s (75 k-points, bands at 56 k-points) on 4 vCPUs (Intel Xeon), summing to 39 s.", "Our DFT code, HSE06 single point with band energies (6 atoms, 108 k-points, bands at 1 k-point): 53 s on 16 vCPUs (Intel Xeon).", "Our DFT code, r²SCAN DFPT Γ-point phonons, permittivity and Born charges with their ground state (6 atoms, 196 k-points, further k-points of its own for the field's response): 49 s on 16 vCPUs (Intel Xeon).", "pydefect, finite-size charge corrections, 31 runs: 2 to 4 s each on 4 vCPUs, summing to 80 s.", "Its runs, timed or not, include those on the perfect crystal, and the semilocal search for the defect's structures."]}}